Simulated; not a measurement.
{"formula": "Ti3NbZn2", "space_group": "P4/mmm", "property": "electric field gradients and quadrupole couplings", "method": {"name": "r²SCAN", "program": "dft", "known_error": "In our tests on 74 crystals, none a known magnet or with a U, 83 quadrupole couplings lay typically 10% from the measured ones, but small ones can be far off, and in four salts with nearly degenerate d orbitals Fe's Mössbauer splittings were mostly 1.6 to 3 times too large."}, "notes": ["The gradients are for atoms at rest. Vzz is the tensor's principal value of largest size. A coupling is the size of eQVzz/h, for the isotope's tabulated quadrupole moment Q (Stone, IAEA, INDC(NDS)-0833, 2021). A site's number counts its element's sites in the structure's order.", "The gradients are those of the magnetic state, whose order, uneven filling of the orbitals or slight distortion can give a site a gradient or an asymmetry that the structure's symmetry forbids. Where it makes a site's atoms differ, the largest is given. An NQR line leaves out the hyperfine field of that order, which would split it.", "The remaining notes are on the crystal's structure and ground state.", "r²SCAN can give a metal moments that are too large, or that the real one lacks, and can choose the wrong order."], "caution": "Some of these results are doubtful; see the notes after them.", "values": {"sites": {"Ti1": {"Vzz_1e21_V_per_m2": 0.33, "asymmetry": 0.0, "isotope": "49Ti", "quadrupole_coupling_size_MHz": 1.99, "highest_NQR_line_MHz": 0.426}, "Ti2": {"Vzz_1e21_V_per_m2": 1.19, "asymmetry": 0.0, "isotope": "49Ti", "quadrupole_coupling_size_MHz": 7.11, "highest_NQR_line_MHz": 1.52}, "Nb": {"Vzz_1e21_V_per_m2": 5.27, "asymmetry": 0.0, "Vzz_axis": "along c (towards a neighbouring Zn)", "isotope": "93Nb", "quadrupole_coupling_size_MHz": 40.8, "highest_NQR_line_MHz": 6.8}, "Zn": {"Vzz_1e21_V_per_m2": -1.41, "asymmetry": 0.0, "isotope": "67Zn", "quadrupole_coupling_size_MHz": 4.16, "highest_NQR_line_MHz": 1.25}}}, "structure": {"cell": {"a": 3.259, "c": 9.205}, "sites": [["Ti", "1a", 0, 0, 0], ["Ti", "2g", 0, 0, 0.3268], ["Nb", "1d", 0.5, 0.5, 0.5], ["Zn", "2h", 0.5, 0.5, 0.1641]], "relaxed_in": "r²SCAN", "starting_structure": "a calculated one from the Alexandria database"}, "ground_state": {"method": "r²SCAN", "program": "dft", "energy_above_hull_meV_per_atom": 32, "magnetic_order": "antiferromagnetic"}, "notes_on_the_results": {"notes": ["By Löwdin's projections, Nb's d orbitals hold 4.64 electrons, and dxy + dx²−y² − (dxz + dyz)/2 − dz² is −0.02, with z along the axis of Vzz. These counts move charge from anions to cations, so they compare only between sites with like neighbours, and to about 0.03 electron. A positive imbalance makes Vzz more positive, but uneven p orbitals, which aren't counted, often outweigh it.", "At Ti1, Ti2 and Zn, a coarser mesh of k-points may change the gradient by up to a quarter, or by 0.04 × 10²¹ V/m² where it is small."]}, "run_times": {"this_property": ["r²SCAN single point with electric field gradients, 2 runs (12 atoms, spin-polarised): 18 s (512 k-points) and 24 s (1,125 k-points) on 16 vCPUs (AMD EPYC).", "r²SCAN single point (12 atoms, 512 k-points, spin-polarised): 22 s on 16 vCPUs (AMD EPYC).", "Together these used 17 vCPU-minutes."]}}